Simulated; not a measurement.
{"material": "amorphous SiO₂/largely crystalline HfO₂ with an oxide layer of 50% Ca and 50% V", "family": "dipole layers between amorphous silica and largely crystalline hafnia", "design": {"dopant": "V", "codopant": "Ca", "share": 50}, "added_cations_1e14_per_cm2": {"Ca": 3.63, "V": 3.63}, "method": "Learned potentials made this structure. NEP89 quenched the two films, and PET-MAD relaxed them, and then, with every mass set to 25 u, melted the middle of the stack at 5000 K, held it at 3200 K for 4.5 ps, cooled it to 1400 K in 9 ps and then to 100 K, and relaxed it. r²SCAN at 500 eV (PAW, Γ point, dipole correction) then relaxed it for up to 12 steps, towards 0.12 eV/Å. Atoms tagged 0 stayed where the potentials put them, and those tagged 2 moved as one body. The undoped stacks' and crystalline oxides' values were calculated beforehand in the DFT code, with the same PAW files. A threshold shift is the vacuum step of a blank, which is the same stack with a layer of HfO₂, less this stack's.", "check_against_measurements": "This method missed its check: for six elements, differences between mean shifts were 0.32 V off, where 0.25 was allowed and predicting no change gives 0.44. That supports a large change's direction, and not its size. The other quantities are unchecked. No measured shift was compared for Ca. No measured shift was compared for V.", "limits": "There is no silicon channel, gate metal or fixed charge, and the layer was put at the interface by hand. The potentials have no explicit long-range electrostatics. PET-MAD's energies favour large dipoles more than r²SCAN's do, so it probably exaggerates differences between layers. The slab's free faces can set its gap. The melt's height is fixed by an assumed volume for each oxide, which the added thickness mostly repeats.", "note": "This is one small glass. Its step scatters from glass to glass by 0.6 to 1.2 V, depending on the layer, so only the mean of many is a prediction. A state's shares are as the DFT code divides it among the atoms, and another division would give other shares.", "zero_of_the_shifts": "The blank only adds HfO₂ to HfO₂, which should shift nothing, yet its vacuum step lies 0.26 ± 0.05 V from that of the stack with no layer, for an unknown cause. So the zero of these shifts is unsure by about that much, and those from the blank were mostly more negative than the measured ones.", "threshold_shift_of_all_cells_V": {"mean": -0.454, "standard_error": 0.074, "cells": 126, "mean_from_the_stack_with_no_layer": -0.197}, "r2SCAN": {"vacuum_step_hafnia_less_silica_eV": -1.74, "slab_gap_eV": 2.285, "highest_filled_state_shares": {"O": 0.96, "Si": 0.0, "Hf": 0.04, "Ca": 0.0, "V": 0.0}, "lowest_empty_state_shares": {"O": 0.23, "Si": 0.0, "Hf": 0.02, "Ca": 0.0, "V": 0.75}, "threshold_shift_V": -0.259, "largest_force_left_eV_per_angstrom": 0.086, "dopants": {"Ca": {"effective_coordination_number": 5.59, "oxygen_bond_angstrom": 2.389, "share_of_its_oxygens_on_Si": 0.41, "share_of_its_oxygens_on_Hf": 0.5}, "V": {"effective_coordination_number": 3.96, "oxygen_bond_angstrom": 1.722, "share_of_its_oxygens_on_Si": 0.07, "share_of_its_oxygens_on_Hf": 0.6}}, "Si_O_Si_bridges": 46, "oxygens_on_one_Si": 5, "O_O_bonds": 0}, "HSE06_on_that_structure": {"vacuum_step_hafnia_less_silica_eV": -1.859, "slab_gap_eV": 3.576}, "structure_from_the_learned_potentials": {"cell_angstrom": [10.5, 10.5, 29.0], "elements": "O O O O Si O O Si O O O Si O O Si O O Si O O O O O O O O O O Si O Si O Si O O Si O Si O O O O Si O Si O O Si O O Si Si Si O O Si O O O O O Si Si O Si Si O Si Si Si O O O O O O O O O O O Hf Hf O Hf Hf O O O O O O O O O O O O O Hf O Hf O Hf O O O Hf O O O O Hf O O O O O Hf O Hf O Hf Hf Hf Hf Hf Hf Hf Hf O O O Hf Hf O O Hf O O O Hf O Hf Ca O V O O O O O O O O O O V V Ca O V O Ca Ca O", "tags": "1011110101001111001100110100100110001000100101010101011100000001010010011121111122212121112221212222221212111222111122121121111121221222222211121111111111111111111111", "positions_angstrom": [[1.246, 1.915, 9.747], [8.316, 8.392, 5.284], [4.978, 5.442, 13.207], [1.91, 0.498, 11.669], [1.645, 2.17, 11.396], [9.102, 4.765, 12.048], [6.318, 6.711, 5.105], [4.155, 3.439, 10.156], [1.421, 1.264, 5.359], [6.261, 0.862, 10.214], [6.534, 1.057, 5.784], [5.37, 5.598, 5.797], [4.162, 9.831, 10.087], [4.184, 4.845, 9.321], [8.795, 9.035, 11.414], [0.028, 2.495, 11.83], [9.181, 1.003, 5.425], [1.27, 0.757, 8.656], [7.964, 9.939, 12.396], [7.939, 2.455, 11.572], [0.269, 9.429, 5.56], [5.67, 9.144, 5.592], [8.959, 7.518, 12.027], [3.52, 7.424, 9.078], [2.613, 5.385, 7.4], [6.891, 6.066, 11.45], [7.86, 4.992, 7.961], [8.038, 2.604, 7.142], [5.663, 6.602, 12.375], [3.978, 0.631, 5.56], [2.709, 4.539, 6.016], [9.099, 6.187, 9.864], [3.739, 8.3, 10.434], [3.137, 3.019, 6.313], [5.168, 0.045, 7.857], [8.206, 8.943, 8.184], [1.214, 9.799, 9.345], [0.126, 0.5, 5.943], [1.202, 4.577, 5.424], [2.591, 0.856, 7.729], [2.822, 3.309, 11.085], [9.595, 8.329, 7.605], [6.825, 8.054, 5.866], [4.779, 7.593, 11.436], [2.78, 1.459, 6.228], [4.199, 2.046, 9.287], [8.992, 4.563, 5.622], [8.507, 6.132, 11.377], [10.44, 6.802, 5.631], [5.892, 1.491, 12.869], [10.389, 5.257, 6.104], [1.34, 9.657, 10.938], [3.793, 6.082, 8.241], [10.368, 9.564, 11.603], [9.413, 3.616, 9.695], [6.405, 1.941, 11.426], [3.939, 5.173, 5.128], [8.042, 10.459, 7.618], [7.034, 8.044, 7.495], [0.086, 0.824, 7.555], [4.993, 6.322, 7.197], [9.786, 8.22, 5.99], [7.77, 4.099, 6.612], [8.317, 8.98, 9.822], [9.235, 4.966, 8.831], [4.914, 0.58, 9.344], [6.305, 4.276, 5.953], [5.329, 0.082, 6.234], [9.257, 3.317, 11.279], [7.97, 1.132, 6.507], [10.423, 5.112, 7.739], [2.313, 8.404, 11.226], [7.176, 0.443, 19.206], [9.765, 3.579, 20.315], [5.689, 7.108, 23.841], [1.96, 4.852, 15.225], [7.415, 0.019, 16.181], [8.525, 5.284, 18.674], [5.451, 2.131, 17.701], [10.113, 9.5, 17.902], [8.452, 1.856, 22.078], [1.732, 8.853, 23.467], [4.318, 0.104, 22.368], [2.081, 1.534, 16.008], [9.566, 3.606, 22.368], [7.302, 6.108, 19.893], [5.73, 5.351, 21.885], [9.388, 7.038, 20.301], [6.269, 7.599, 13.601], [7.085, 7.88, 19.119], [8.131, 7.102, 23.893], [2.879, 0.104, 23.892], [3.203, 5.354, 22.079], [4.396, 2.537, 15.274], [0.438, 7.106, 23.839], [9.569, 0.053, 20.335], [5.689, 3.604, 23.842], [0.482, 8.852, 21.882], [2.88, 3.604, 23.895], [1.731, 5.354, 23.467], [8.131, 0.103, 23.891], [6.984, 8.853, 23.468], [5.708, 5.31, 18.974], [1.732, 1.852, 23.467], [0.466, 5.252, 17.479], [0.48, 5.354, 21.881], [1.736, 9.938, 19.537], [2.565, 3.014, 14.803], [4.024, 7.258, 20.12], [3.202, 1.855, 22.078], [8.454, 8.853, 22.078], [8.451, 5.355, 22.077], [6.891, 9.395, 17.925], [1.682, 7.448, 16.25], [1.854, 4.243, 19.661], [7.175, 3.0, 19.784], [8.13, 3.605, 23.895], [5.73, 1.846, 21.885], [3.766, 5.327, 19.478], [0.479, 1.845, 21.883], [4.072, 1.047, 16.736], [4.965, 9.758, 17.967], [6.982, 1.852, 23.469], [0.08, 8.746, 19.697], [3.54, 9.126, 19.335], [0.03, 5.405, 19.487], [1.996, 2.312, 19.966], [5.647, 1.794, 19.659], [4.317, 3.605, 22.371], [8.866, 1.836, 19.614], [2.88, 7.103, 23.892], [5.73, 8.852, 21.885], [4.32, 10.035, 15.278], [9.568, 0.105, 22.366], [6.983, 5.354, 23.469], [3.202, 8.854, 22.078], [0.439, 3.606, 23.837], [4.318, 7.106, 22.368], [5.69, 0.105, 23.841], [0.439, 0.104, 23.839], [7.851, 2.496, 15.047], [0.97, 0.404, 17.482], [0.393, 1.801, 18.802], [9.568, 7.104, 22.366], [0.422, 0.478, 13.561], [1.249, 7.108, 19.37], [8.488, 1.39, 16.098], [1.933, 9.296, 14.405], [3.254, 5.54, 17.594], [5.523, 3.307, 11.059], [8.568, 2.209, 17.596], [1.944, 2.307, 13.16], [4.152, 3.346, 20.227], [2.91, 1.519, 18.405], [6.248, 5.356, 15.651], [4.047, 7.36, 15.289], [2.639, 9.648, 17.153], [5.756, 6.909, 15.208], [1.82, 5.838, 16.647], [6.965, 3.999, 17.488], [6.503, 7.976, 16.26], [3.018, 8.842, 15.526], [10.11, 0.838, 15.751], [6.377, 10.049, 13.872], [5.996, 3.564, 13.92], [4.356, 0.154, 20.305]]}, "structure_after_r2SCAN": {"cell_angstrom": [10.5, 10.5, 29.0], "elements": "O O O O Si O O Si O O O Si O O Si O O Si O O O O O O O O O O Si O Si O Si O O Si O Si O O O O Si O Si O O Si O O Si Si Si O O Si O O O O O Si Si O Si Si O Si Si Si O O O O O O O O O O O Hf Hf O Hf Hf O O O O O O O O O O O O O Hf O Hf O Hf O O O Hf O O O O Hf O O O O O Hf O Hf O Hf Hf Hf Hf Hf Hf Hf Hf O O O Hf Hf O O Hf O O O Hf O Hf Ca O V O O O O O O O O O O V V Ca O V O Ca Ca O", "tags": "1011110101001111001100110100100110001000100101010101011100000001010010011121111122212121112221212222221212111222111122121121111121221222222211121111111111111111111111", "positions_angstrom": [[1.211, 1.933, 9.717], [8.316, 8.392, 5.284], [4.664, 5.585, 12.958], [1.835, 0.533, 11.678], [1.567, 2.185, 11.36], [9.118, 4.761, 12.036], [6.318, 6.711, 5.105], [4.091, 3.482, 10.145], [1.421, 1.264, 5.359], [6.188, 0.887, 10.222], [6.534, 1.057, 5.784], [5.37, 5.598, 5.797], [4.05, 9.924, 10.021], [4.178, 4.905, 9.357], [8.804, 9.034, 11.414], [-0.114, 2.382, 11.742], [9.181, 1.003, 5.425], [1.27, 0.757, 8.656], [8.139, 10.043, 12.457], [7.836, 2.52, 11.528], [0.269, 9.429, 5.56], [5.67, 9.144, 5.592], [8.828, 7.524, 12.05], [3.45, 7.47, 8.98], [2.613, 5.385, 7.4], [6.856, 5.962, 11.534], [7.86, 4.992, 7.961], [8.038, 2.604, 7.142], [5.549, 6.661, 12.231], [3.978, 0.631, 5.56], [2.709, 4.539, 6.016], [9.059, 6.184, 9.875], [3.73, 8.358, 10.312], [3.137, 3.019, 6.313], [5.168, 0.045, 7.857], [8.206, 8.943, 8.184], [1.234, 9.808, 9.36], [0.126, 0.5, 5.943], [1.202, 4.577, 5.424], [2.591, 0.856, 7.729], [2.737, 3.335, 11.02], [9.595, 8.329, 7.605], [6.825, 8.054, 5.866], [4.923, 7.68, 11.139], [2.78, 1.459, 6.228], [4.197, 2.127, 9.224], [8.992, 4.563, 5.622], [8.462, 6.115, 11.387], [10.44, 6.802, 5.631], [5.851, 1.518, 12.875], [10.389, 5.257, 6.104], [1.374, 9.652, 10.954], [3.793, 6.082, 8.241], [10.399, 9.434, 11.563], [9.393, 3.614, 9.676], [6.324, 1.968, 11.424], [3.939, 5.173, 5.128], [8.042, 10.459, 7.618], [7.034, 8.044, 7.495], [0.086, 0.824, 7.555], [4.993, 6.322, 7.197], [9.786, 8.22, 5.99], [7.77, 4.099, 6.612], [8.29, 9.0, 9.835], [9.235, 4.966, 8.831], [4.862, 0.641, 9.305], [6.305, 4.276, 5.953], [5.329, 0.082, 6.234], [9.185, 3.321, 11.246], [7.97, 1.132, 6.507], [10.423, 5.112, 7.739], [2.382, 8.422, 11.231], [6.875, 0.943, 19.034], [9.427, 4.1, 20.135], [5.356, 7.631, 23.662], [1.633, 5.231, 15.028], [7.177, 0.513, 16.001], [8.201, 5.786, 18.497], [5.164, 2.604, 17.512], [9.749, 10.027, 17.738], [8.118, 2.379, 21.9], [1.398, 9.376, 23.289], [3.984, 0.627, 22.19], [1.827, 2.008, 15.928], [9.232, 4.129, 22.189], [6.985, 6.607, 19.715], [5.396, 5.874, 21.706], [9.038, 7.554, 20.126], [6.08, 7.726, 13.442], [6.771, 8.367, 18.903], [7.797, 7.625, 23.715], [2.546, 0.627, 23.713], [2.869, 5.878, 21.901], [4.11, 2.928, 15.076], [0.105, 7.629, 23.661], [9.245, 0.57, 20.161], [5.356, 4.127, 23.664], [0.148, 9.375, 21.704], [2.546, 4.127, 23.717], [1.397, 5.877, 23.289], [7.797, 0.626, 23.713], [6.65, 9.376, 23.29], [5.386, 5.823, 18.801], [1.398, 2.375, 23.289], [0.158, 5.697, 17.298], [0.146, 5.878, 21.703], [1.401, 10.418, 19.33], [2.278, 3.385, 14.622], [3.676, 7.773, 19.919], [2.869, 2.378, 21.9], [8.12, 9.376, 21.9], [8.117, 5.878, 21.899], [6.635, 9.907, 17.749], [1.449, 7.856, 16.076], [1.532, 4.748, 19.506], [6.852, 3.494, 19.591], [7.797, 4.128, 23.716], [5.396, 2.369, 21.707], [3.445, 5.828, 19.296], [0.146, 2.368, 21.705], [3.803, 1.487, 16.562], [4.7, 10.243, 17.802], [6.649, 2.375, 23.291], [-0.266, 9.251, 19.525], [3.234, 9.642, 19.142], [-0.288, 5.912, 19.291], [1.72, 2.815, 19.792], [5.331, 2.278, 19.474], [3.983, 4.128, 22.193], [8.573, 2.353, 19.424], [2.546, 7.626, 23.714], [5.397, 9.375, 21.706], [4.054, 10.432, 15.144], [9.234, 0.628, 22.188], [6.649, 5.877, 23.291], [2.869, 9.377, 21.9], [0.106, 4.129, 23.659], [3.984, 7.629, 22.19], [5.356, 0.628, 23.662], [0.105, 0.627, 23.661], [7.664, 2.981, 14.826], [0.693, 0.876, 17.347], [0.116, 2.299, 18.641], [9.234, 7.628, 22.188], [-0.059, 0.588, 13.338], [0.885, 7.611, 19.177], [8.256, 1.889, 15.907], [1.652, 9.721, 14.282], [2.936, 5.928, 17.406], [5.412, 3.322, 11.113], [8.297, 2.719, 17.404], [1.777, 2.469, 13.06], [3.839, 3.856, 20.046], [2.662, 1.97, 18.284], [5.892, 5.753, 15.557], [3.81, 7.78, 15.108], [2.353, 10.086, 17.003], [5.498, 7.305, 15.094], [1.518, 6.23, 16.434], [6.649, 4.466, 17.342], [6.287, 8.469, 16.023], [2.747, 9.264, 15.385], [9.857, 1.306, 15.566], [6.364, 10.13, 13.868], [5.72, 3.754, 13.682], [4.033, 0.656, 20.136]]}, "run_times": ["melt and quench of 2 cells with the learned potential PET-MAD, 64 runs (166 atoms): 2,355 to 5,177 s each on 4 vCPUs (AMD EPYC, Intel Xeon).", "r²SCAN relaxation, 128 runs (166 atoms): 123 to 894 s each on 16 vCPUs (AMD EPYC, Intel Xeon).", "HSE06 single point, 4 runs (166 atoms): 862 to 1,132 s each on 16 vCPUs (Intel Xeon)."]}